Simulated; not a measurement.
{"formula": "La2ZnNiO6", "space_group": "C2/m", "property": "band gap under pressure", "method": {"name": "r²SCAN+U (U = 2.4 eV on Ni), from cells of slightly less and more volume with the shape and atoms relaxed, at 0 K", "program": "dft", "known_error": "In our tests of r²SCAN on nine mostly stiff crystals without moments, the gap's dE/d ln V was on average 1.0 eV from the measured one and its dE/dP 7 meV per GPa, though a soft crystal's error per GPa can be many times that."}, "notes": ["The remaining notes are on the crystal's structure and ground state.", "In a compound of low-spin Fe, Co or Ni without moments, the gap in r²SCAN+U can be too wide as well as too narrow."], "caution": "Some of these results are doubtful; see the notes after them.", "structure": {"cell": {"a": 9.423, "b": 5.426, "c": 5.522, "beta": 125.44}, "sites": [["La", "4i", 0.2491, 0, 0.7453], ["Zn", "2a", 0, 0, 0], ["Ni", "2d", 0, 0.5, 0.5], ["O", "4i", 0.2601, 0, 0.1945], ["O", "8j", 0.0357, 0.2581, 0.2974]], "relaxed_in": "r²SCAN+U (U = 2.4 eV on Ni)", "starting_structure": "a calculated one from the Alexandria database"}, "values": {"gap_slope_with_pressure_meV_per_GPa": 5.6, "gap_slope_with_log_volume_eV": -0.98, "least_direct_gap_slope_with_log_volume_eV": -2.9, "hydrostatic_bulk_modulus_GPa": 174}, "ground_state": {"method": "r²SCAN+U", "program": "dft", "energy_above_hull_meV_per_atom": 2, "band_gap_eV": 1.14, "magnetic_order": "none"}, "notes_on_the_results": {"notes": ["With 2% less and more volume (steps of 0.02 in ln V), and the shape and atoms relaxed, the pressure changes by +3.65 and −3.31 GPa, which is a bulk modulus of 174 GPa. Each 1% of volume changes a by 0.32%, b by 0.32% and c by 0.31%, and the angles too.", "The r²SCAN+U gap changes by +20 meV when squeezed and by −19 meV when stretched, so dE/d ln V is −0.98 eV and dE/dP is 5.6 meV per GPa.", "The least direct gap changes by +60 meV when squeezed and by −56 meV when stretched, so its dE/d ln V is −2.90 eV and its dE/dP is 16.7 meV per GPa.", "In this method a strain lowers the structure's energy, so it is mechanically unstable, and these results are for it with its symmetry kept.", "A slope of under 1 eV in the volume is within the method's error, so even its sign is unsure."]}, "run_times": {"this_property": ["r²SCAN+U relaxation in a fixed cell, 7 runs (10 atoms, 7×7×7 k-mesh): from 11 s (1 step) to 17 s (3 steps) on 16 vCPUs (AMD EPYC), summing to 1.7 min.", "r²SCAN+U single point with band energies, 3 runs (10 atoms, 7×7×7 k-mesh, bands at 83 k-points): 8 to 10 s each on 16 vCPUs (AMD EPYC), summing to 26 s.", "Together these used 34 vCPU-minutes."]}}